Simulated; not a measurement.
{"series": "Guests on N's site in Ta3N5 (Cmcm)", "what_changes": "the guest", "about": "These values are gathered from the members' own records, and the series may have further members that aren't given here. A pair of members is compared in the methods that have both. The methods disagree on it if two put it in opposite orders, each by more than any stated margin, and it's otherwise too close to tell if one is within that margin. Signs are counted likewise. A percentage is null where the mean size is within the margin. Agreement between methods doesn't show that they're right.", "quantities": [{"quantity": "the donor level, at which it stops being positive, in eV below the conduction-band bottom", "methods_and_checks": ["Each member is one guest atom in a supercell at one k-point, corrected for the cell's size, and usually by a larger cell in r²SCAN, which in narrow gaps has four. With VASP its structures were searched for in PBEsol and relaxed in r²SCAN, with rVV10 where that is named. The hybrids HSE06 and DD-RSH-CAM, in our DFT code, start mainly from those and from each other's, and r²SCAN's levels are set against HSE06's band edges, so the three aren't independent. Spin–orbit coupling is left out. Where an element has several sites, members may be on different ones. A value that isn't settled is left out, and the members' own records have further doubts. On 104 measured levels r²SCAN was 14% of the gap off on average, which passed our mark. It missed on 3d metals on a site and in Ge. On 105 measured levels HSE06 was 13% of the gap off on average, which passed our mark. It missed on 3d metals on a site, on interstitials and in Ge. On 98 measured levels DD-RSH-CAM was 16% of the gap off on average, which passed our mark. It missed on 3d metals on a site, on interstitials, in Ge, on single acceptors, on interstitial hydrogen and on 3d metals. The tests of the method as it's run here weren't blind: the calculation, and our rules for which values count, were refined after results on those cases had been seen, though nothing was fitted to them. In earlier blind tests against measurement, all three passed our mark on hydrogen and missed it on single donors, and r²SCAN passed it on 3d metals and missed it on single acceptors. A level in the gap is never negative, so the tally of signs says nothing here."], "members": [{"member": "H", "note": "A hydrogen-like model gives it in each method.", "r²SCAN": 0.0, "HSE06": 0.0, "DD-RSH-CAM": 0.0}, {"member": "B", "note": "It is (+2/0) in each method.", "r²SCAN": 0.28, "HSE06": 0.18, "DD-RSH-CAM": 0.16}, {"member": "C", "note": "It is (+5/−1) in each method.", "r²SCAN": 1.13, "HSE06": 1.01, "DD-RSH-CAM": 0.98}, {"member": "O", "note": "A hydrogen-like model gives it in each method.", "r²SCAN": 0.0, "HSE06": 0.0, "DD-RSH-CAM": 0.0}, {"member": "F", "note": "A hydrogen-like model gives it in each method.", "r²SCAN": 0.0, "HSE06": 0.0, "DD-RSH-CAM": 0.0}, {"member": "Si", "note": "It is (+1/−1) in HSE06 and DD-RSH-CAM. It isn't settled in r²SCAN. HSE06 isn't given the part of the larger supercell's change that it has already gained.", "HSE06": 0.1, "DD-RSH-CAM": 0.12}, {"member": "P", "note": "It is (+2/0) in r²SCAN and DD-RSH-CAM. It isn't settled in HSE06.", "r²SCAN": 0.48, "DD-RSH-CAM": 0.39}, {"member": "S", "note": "A hydrogen-like model gives it in each method.", "r²SCAN": 0.0, "HSE06": 0.0, "DD-RSH-CAM": 0.0}, {"member": "Cl", "note": "A hydrogen-like model gives it in each method.", "r²SCAN": 0.0, "HSE06": 0.0, "DD-RSH-CAM": 0.0}, {"member": "Se", "note": "A hydrogen-like model gives it in each method.", "r²SCAN": 0.0, "HSE06": 0.0, "DD-RSH-CAM": 0.0}, {"member": "Br", "note": "A hydrogen-like model gives it in each method.", "r²SCAN": 0.0, "HSE06": 0.0, "DD-RSH-CAM": 0.0}], "agreement": {"margin": 0.05, "all methods": {"on_each_member's_sign": {"agree": 4, "disagree": 0, "too_close_to_tell": 7}, "on_each_pair's_order": {"agree": 32, "disagree": 0, "too_close_to_tell": 22}}, "r²SCAN against DD-RSH-CAM": {"on_each_member's_sign": {"agree": 3, "disagree": 0, "too_close_to_tell": 7}, "on_each_pair's_order": {"agree": 24, "disagree": 0, "too_close_to_tell": 21}, "mean_difference": 0.036, "mean_absolute_difference_as_percent_of_the_mean_size": 23.5, "mean_absolute_difference_in_changes_between_members_as_percent_of_their_mean_size": 21.4}, "HSE06 against DD-RSH-CAM": {"on_each_member's_sign": {"agree": 3, "disagree": 0, "too_close_to_tell": 7}, "on_each_pair's_order": {"agree": 23, "disagree": 0, "too_close_to_tell": 22}, "mean_difference": 0.003, "mean_absolute_difference_as_percent_of_the_mean_size": 5.6, "mean_absolute_difference_in_changes_between_members_as_percent_of_their_mean_size": 5.6}}}, {"quantity": "the acceptor level, at which it turns negative, in eV above the valence-band top", "methods_and_checks": ["Each member is one guest atom in a supercell at one k-point, corrected for the cell's size, and usually by a larger cell in r²SCAN, which in narrow gaps has four. With VASP its structures were searched for in PBEsol and relaxed in r²SCAN, with rVV10 where that is named. The hybrids HSE06 and DD-RSH-CAM, in our DFT code, start mainly from those and from each other's, and r²SCAN's levels are set against HSE06's band edges, so the three aren't independent. Spin–orbit coupling is left out. Where an element has several sites, members may be on different ones. A value that isn't settled is left out, and the members' own records have further doubts. On 104 measured levels r²SCAN was 14% of the gap off on average, which passed our mark. It missed on 3d metals on a site and in Ge. On 105 measured levels HSE06 was 13% of the gap off on average, which passed our mark. It missed on 3d metals on a site, on interstitials and in Ge. On 98 measured levels DD-RSH-CAM was 16% of the gap off on average, which passed our mark. It missed on 3d metals on a site, on interstitials, in Ge, on single acceptors, on interstitial hydrogen and on 3d metals. The tests of the method as it's run here weren't blind: the calculation, and our rules for which values count, were refined after results on those cases had been seen, though nothing was fitted to them. In earlier blind tests against measurement, all three passed our mark on hydrogen and missed it on single donors, and r²SCAN passed it on 3d metals and missed it on single acceptors. A level in the gap is never negative, so the tally of signs says nothing here."], "members": [{"member": "H", "note": "None is counted, though there may be one, in each method."}, {"member": "B", "note": "It is (0/−2) in r²SCAN and HSE06. None was found in DD-RSH-CAM.", "r²SCAN": 2.1, "HSE06": 2.24}, {"member": "C", "note": "It is (+5/−1) in each method.", "r²SCAN": 1.14, "HSE06": 1.26, "DD-RSH-CAM": 1.33}, {"member": "O", "note": "None is counted, though there may be one, in each method."}, {"member": "F", "note": "None is counted, though there may be one, in each method."}, {"member": "Si", "note": "It is (+1/−1) in HSE06 and DD-RSH-CAM. It isn't settled in r²SCAN. HSE06 isn't given the part of the larger supercell's change that it has already gained.", "HSE06": 2.18, "DD-RSH-CAM": 2.19}, {"member": "P", "note": "None is counted, though there may be one, in r²SCAN and DD-RSH-CAM. It isn't settled in HSE06."}, {"member": "S", "note": "None is counted, though there may be one, in each method."}, {"member": "Cl", "note": "None is counted, though there may be one, in each method."}, {"member": "Se", "note": "None is counted, though there may be one, in each method."}, {"member": "Br", "note": "None is counted, though there may be one, in each method."}], "agreement": {"margin": 0.05, "all methods": {"on_each_member's_sign": {"agree": 3, "disagree": 0}, "on_each_pair's_order": {"agree": 2, "disagree": 0}}, "r²SCAN against HSE06": {"on_each_member's_sign": {"agree": 2, "disagree": 0}, "on_each_pair's_order": {"agree": 1, "disagree": 0}, "mean_difference": -0.13, "mean_absolute_difference_as_percent_of_the_mean_size": 7.4, "mean_absolute_difference_in_changes_between_members_as_percent_of_their_mean_size": 2.0}, "DD-RSH-CAM against HSE06": {"on_each_member's_sign": {"agree": 2, "disagree": 0}, "on_each_pair's_order": {"agree": 1, "disagree": 0}, "mean_difference": 0.04, "mean_absolute_difference_as_percent_of_the_mean_size": 2.3, "mean_absolute_difference_in_changes_between_members_as_percent_of_their_mean_size": 6.5}}}, {"quantity": "formation energy from the elements at 0 K, with the Fermi level in mid-gap, in eV", "methods_and_checks": ["The guest comes from its element at 0 K, and any atom that it replaces returns to its own, so no compound limits their chemical potentials. The Fermi level is in the middle of HSE06's gap, and each method has its own lowest charge there. The elements have r²SCAN's structures and magnetic orders in each method, but for weak moments and moves worth under 0.05 eV, and any change that r²SCAN found in a larger supercell is added in each. Unless it's noted otherwise, the r²SCAN and rev-vdW-DF2 values are VASP's, shifted by our DFT code's difference from it on single points in r²SCAN. The HSE06 value comes from the same code and supercells as its levels, with no dispersion forces. The rev-vdW-DF2 value comes from single points in VASP on r²SCAN's structures and spins, at each charge within 0.5 eV of the lowest in r²SCAN. HSE06's and rev-vdW-DF2's formation energies haven't been checked against measurements."], "members": [{"member": "H", "r²SCAN": 0.55, "HSE06": 0.23, "rev-vdW-DF2": 0.78}, {"member": "B", "note": "The shift of VASP's values is 0.24 eV downwards.", "r²SCAN": 0.15, "HSE06": -0.37, "rev-vdW-DF2": 0.67}, {"member": "O", "r²SCAN": -3.51, "HSE06": -3.57, "rev-vdW-DF2": -3.37}, {"member": "F", "r²SCAN": -3.99, "HSE06": -4.14, "rev-vdW-DF2": -3.57}, {"member": "Si", "note": "The shift of VASP's values is 0.28 eV downwards. HSE06 isn't given the part of the larger supercell's change that it has already gained.", "r²SCAN": -0.42, "rev-vdW-DF2": 0.16}, {"member": "S", "r²SCAN": 0.7, "HSE06": 0.46, "rev-vdW-DF2": 0.69}, {"member": "Cl", "note": "The shift of VASP's values is 0.21 eV downwards.", "r²SCAN": -0.37, "HSE06": -0.52, "rev-vdW-DF2": -0.29}, {"member": "Se", "r²SCAN": 1.88, "HSE06": 1.59, "rev-vdW-DF2": 1.88}, {"member": "Br", "r²SCAN": 1.17, "HSE06": 0.84, "rev-vdW-DF2": 1.25}], "agreement": {"margin": 0.1, "all methods": {"on_each_member's_sign": {"agree": 7, "disagree": 2}, "on_each_pair's_order": {"agree": 33, "disagree": 0, "too_close_to_tell": 3}}, "rev-vdW-DF2 against r²SCAN": {"on_each_member's_sign": {"agree": 8, "disagree": 1}, "on_each_pair's_order": {"agree": 33, "disagree": 0, "too_close_to_tell": 3}, "mean_difference": 0.227, "mean_absolute_difference_as_percent_of_the_mean_size": 16.2, "mean_absolute_difference_in_changes_between_members_as_percent_of_their_mean_size": 11.7}, "HSE06 against r²SCAN": {"on_each_member's_sign": {"agree": 7, "disagree": 1}, "on_each_pair's_order": {"agree": 28, "disagree": 0}, "mean_difference": -0.257, "mean_absolute_difference_as_percent_of_the_mean_size": 16.7, "mean_absolute_difference_in_changes_between_members_as_percent_of_their_mean_size": 6.9}}}, {"quantity": "its charge with the Fermi level in mid-gap", "methods_and_checks": ["Each member is one guest atom in a supercell at one k-point, corrected for the cell's size, and usually by a larger cell in r²SCAN, which in narrow gaps has four. With VASP its structures were searched for in PBEsol and relaxed in r²SCAN, with rVV10 where that is named. The hybrids HSE06 and DD-RSH-CAM, in our DFT code, start mainly from those and from each other's, and r²SCAN's levels are set against HSE06's band edges, so the three aren't independent. Spin–orbit coupling is left out. Where an element has several sites, members may be on different ones. A value that isn't settled is left out, and the members' own records have further doubts. On 104 measured levels r²SCAN was 14% of the gap off on average, which passed our mark. It missed on 3d metals on a site and in Ge. On 105 measured levels HSE06 was 13% of the gap off on average, which passed our mark. It missed on 3d metals on a site, on interstitials and in Ge. On 98 measured levels DD-RSH-CAM was 16% of the gap off on average, which passed our mark. It missed on 3d metals on a site, on interstitials, in Ge, on single acceptors, on interstitial hydrogen and on 3d metals. The tests of the method as it's run here weren't blind: the calculation, and our rules for which values count, were refined after results on those cases had been seen, though nothing was fitted to them. In earlier blind tests against measurement, all three passed our mark on hydrogen and missed it on single donors, and r²SCAN passed it on 3d metals and missed it on single acceptors. In the tallies, a charge of 0 or two equal charges count as too close to tell."], "members": [{"member": "H", "r²SCAN": 2.0, "HSE06": 2.0, "DD-RSH-CAM": 2.0}, {"member": "B", "r²SCAN": 6.0, "HSE06": 6.0, "DD-RSH-CAM": 6.0}, {"member": "O", "r²SCAN": 1.0, "HSE06": 1.0, "DD-RSH-CAM": 1.0}, {"member": "F", "r²SCAN": 2.0, "HSE06": 2.0, "DD-RSH-CAM": 2.0}, {"member": "Si", "note": "HSE06 isn't given the part of the larger supercell's change that it has already gained.", "r²SCAN": 7.0, "DD-RSH-CAM": 7.0}, {"member": "S", "r²SCAN": 1.0, "HSE06": 1.0, "DD-RSH-CAM": 1.0}, {"member": "Cl", "r²SCAN": 2.0, "HSE06": 2.0, "DD-RSH-CAM": 2.0}, {"member": "Se", "r²SCAN": 1.0, "HSE06": 1.0, "DD-RSH-CAM": 1.0}, {"member": "Br", "r²SCAN": 2.0, "HSE06": 2.0, "DD-RSH-CAM": 2.0}], "agreement": {"all methods": {"on_each_member's_sign": {"agree": 9, "disagree": 0}, "on_each_pair's_order": {"agree": 27, "disagree": 0, "too_close_to_tell": 9}}, "DD-RSH-CAM against r²SCAN": {"on_each_member's_sign": {"agree": 9, "disagree": 0}, "on_each_pair's_order": {"agree": 27, "disagree": 0, "too_close_to_tell": 9}, "mean_difference": 0.0, "mean_absolute_difference_as_percent_of_the_mean_size": 0.0, "mean_absolute_difference_in_changes_between_members_as_percent_of_their_mean_size": 0.0}, "HSE06 against r²SCAN": {"on_each_member's_sign": {"agree": 8, "disagree": 0}, "on_each_pair's_order": {"agree": 19, "disagree": 0, "too_close_to_tell": 9}, "mean_difference": 0.0, "mean_absolute_difference_as_percent_of_the_mean_size": 0.0, "mean_absolute_difference_in_changes_between_members_as_percent_of_their_mean_size": 0.0}}}, {"quantity": "the distance from the guest to its nearest atom at that charge, in Å", "methods_and_checks": ["It is VASP's, in the first supercell, after a search in PBEsol, and wasn't checked against measurement. Each functional relaxes from the last one's structure, and stops once it's predicted to gain under 8 meV more (16 in r²SCAN, after its first step), so distances may be a few hundredths of an Å off its own minimum, or still the last one's."], "members": [{"member": "H", "r²SCAN": 2.07}, {"member": "B"}, {"member": "O", "r²SCAN": 2.0}, {"member": "F", "r²SCAN": 2.16}, {"member": "Si", "note": "HSE06 isn't given the part of the larger supercell's change that it has already gained."}, {"member": "S", "r²SCAN": 2.35}, {"member": "Cl", "r²SCAN": 2.45}, {"member": "Se", "r²SCAN": 2.43}, {"member": "Br", "r²SCAN": 2.53}]}]}